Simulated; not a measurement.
{"formula": "C13H13NO3", "space_group": "P-1", "property": "band gap", "method": {"name": "HSE06, without phonons or spin–orbit coupling, but for the values that name the coupling", "program": "dft", "known_error": ""}, "notes": ["Coordinates of k are in the reciprocal axes of the conventional cell."], "values": {"band_gap_eV": 3.73, "gap_type": "direct", "valence_top_at": "zone-boundary point k = (0, 0.5, 0)", "conduction_bottom_at": "zone-boundary point k = (0, 0.5, 0)", "least_direct_gap_eV": 3.73, "band_gap_with_spin_orbit_eV": 3.73}, "structure": {"cell": {"a": 7.28, "b": 8.218, "c": 9.97, "alpha": 96.31, "beta": 98.42, "gamma": 114.54}, "sites": [["C", "2i", 0.0225, 0.2546, 0.2641], ["C", "2i", 0.0771, 0.4416, 0.3401], ["C", "2i", 0.1506, 0.875, 0.5501], ["C", "2i", 0.1656, 0.1646, 0.8578], ["C", "2i", 0.1764, 0.0779, 0.7336], ["C", "2i", 0.2653, 0.0436, 0.5245], ["C", "2i", 0.2628, 0.3539, 0.8859], ["C", "2i", 0.2838, 0.1759, 0.6398], ["C", "2i", 0.3033, 0.7887, 0.0879], ["C", "2i", 0.3506, 0.0845, 0.4022], ["C", "2i", 0.3671, 0.4534, 0.7932], ["C", "2i", 0.366, 0.9698, 0.179], ["C", "2i", 0.3791, 0.366, 0.6698], ["H", "2i", 0.0635, 0.5459, 0.6472], ["H", "2i", 0.0844, 0.0899, 0.9297], ["H", "2i", 0.1037, 0.7438, 0.4871], ["H", "2i", 0.1754, 0.4698, 0.4421], ["H", "2i", 0.1602, 0.5403, 0.2805], ["H", "2i", 0.1359, 0.7085, 0.0642], ["H", "2i", 0.2574, 0.4237, 0.9829], ["H", "2i", 0.2954, 0.0503, 0.1326], ["H", "2i", 0.353, 0.8114, -0.0094], ["H", "2i", 0.3769, 0.7121, 0.1364], ["H", "2i", 0.4432, 0.601, 0.8177], ["H", "2i", 0.4616, 0.4435, 0.5993], ["H", "2i", 0.4667, 0.9484, 0.7958], ["O", "2i", 0.0705, 0.2251, 0.1558], ["O", "2i", 0.297, 0.9351, 0.3067], ["O", "2i", 0.4578, 0.2384, 0.3873], ["N", "2i", 0.0944, 0.8911, 0.6759]], "relaxed_in": "r²SCAN+rVV10", "starting_structure": "a measured one from the Crystallography Open Database"}, "ground_state": {"method": "r²SCAN+rVV10", "program": "dft", "energy_above_hull_meV_per_atom": 172, "band_gap_eV": 2.98, "magnetic_order": "none"}, "notes_on_the_results": {"notes": ["The conduction bands are as low at the zone-boundary point k = (0, 0.5, −0.5), to within 0.01 eV.", "Spin–orbit coupling doesn't change the gap in r²SCAN on this structure, and so is taken not to change HSE06's.", "The remaining notes are on the crystal's structure and ground state.", "Its volume ends 9% smaller than in the measured structure from which it began. The calculation leaves out thermal and zero-point expansion."]}, "run_times": {"this_property": ["HSE06 single point with band energies (60 atoms, 18 k-points, bands at 6 k-points): 32 s on 32 vCPUs (Intel Xeon).", "r²SCAN single point, 2 runs (60 atoms): 4 s (18 k-points) and 12 s (80 k-points) on 16 vCPUs (AMD EPYC).", "r²SCAN single point with band energies, 3 runs (60 atoms, 18 k-points): from 10 s (bands at 30 k-points) to 52 s (bands at 106 k-points) on 16 vCPUs, summing to 79 s.", "r²SCAN+SOC single point with band energies (60 atoms, 18 k-points, with a search for the band edges over many further k-points): 15 s on 16 vCPUs (AMD EPYC).", "Together these used 46 vCPU-minutes.", "Of these, the runs added for a study of the band edges with spin–orbit coupling (methods run: r²SCAN, r²SCAN+SOC) used 29 vCPU-minutes.", "A calculation may also rest on runs that weren't added for it."]}}